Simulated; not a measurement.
{"formula": "LiZnSb", "space_group": "F-43m", "property": "Raman spectrum", "method": {"name": "harmonic modes at Γ, from force constants, Born charges and Raman tensors by perturbation theory in r²SCAN, with Placzek's formula for a powder's areas at 532 nm and 300 K, off resonance", "program": "The DFT code, with our own scripts for the modes, their symmetries and their areas", "known_error": "In our tests on 40 insulators, half of 110 measured Raman lines were met within 1.4%, and nine in ten within 7%; the line of largest area was the one that is measured strongest in 8 of 10 crystals (whose spectra we took from memory), and no efficiency was set against a measured one."}, "notes": ["Strongest means of largest area. Widths aren't calculated, and a narrow line may stand taller.", "Only a few kinds of bond are examined in naming a mode's motion, so it may also stretch others.", "Stability away from Γ wasn't calculated.", "The values leave out spin–orbit coupling.", "The remaining notes are on the crystal's structure and ground state.", "The gap in r²SCAN is typically 20 to 30% too narrow, by our tests.", "With spin–orbit coupling a gap in r²SCAN is usually too narrow, so it needn't be nearer the real one than the gap without."], "caution": "Some of these results are doubtful; see the notes after them.", "structure": {"cell": {"a": 6.344}, "sites": [["Li", "4a", 0, 0, 0], ["Zn", "4b", 0.5, 0.5, 0.5], ["Sb", "4c", 0.25, 0.25, 0.25]], "relaxed_in": "r²SCAN", "starting_structure": "a calculated one from the Materials Cloud three-dimensional crystals database, as copied in the data set Massive Atomic Diversity"}, "values": {"lines_allowed_by_symmetry": 2, "strongest_line_cm-1": 291, "strongest_line_percent_of_area": 88, "strongest_line_efficiency_1e-9_per_cm_per_sr": 4900, "total_efficiency_1e-9_per_cm_per_sr": 5600, "lines": [{"frequency_cm-1": 151, "symmetry": "T2", "area_percent_of_strongest": 13, "kinetic_energy_and_motion": "Zn 66%, Sb 34%; stretches Zn–Sb"}, {"frequency_cm-1": 291, "symmetry": "T2", "area_percent_of_strongest": 100, "kinetic_energy_and_motion": "Li 96%; stretches Li–Sb"}], "optical_modes_by_where_symmetry_allows_them": {"Raman and infrared": "2T2"}, "mean_electronic_permittivity": 12.46}, "ground_state": {"method": "r²SCAN", "program": "dft", "energy_above_hull_meV_per_atom": 10, "magnetic_order": "none"}, "notes_on_the_results": {"notes": ["With a least direct gap of only 1.23 eV in r²SCAN, the Raman strengths are rough, and in our test a gap of 1.2 eV gave ZnO the wrong strongest line. They grow fast as a gap narrows, so any error in the gap shows in them, and a laser of 2.33 eV that is near the real gap, or above it, gives other strengths, by resonance.", "Polar modes are given at their transverse frequencies, with only the Raman area that is scattered within about 15 cm⁻¹ of those. Their longitudinal and oblique waves scatter at other frequencies, up to 314 cm⁻¹, and are left out of the lines, the total and the shares.", "The remaining notes are on the crystal's structure and ground state.", "The crystal lies 10 meV per atom above another structure of this formula, one from Alexandria in space group F-43m too but with its atoms arranged differently.", "Another structure of this formula, one from the Materials Project in space group P6_3mc, lies 6 meV per atom below the crystal."]}, "run_times": {"this_property": ["r²SCAN DFPT Γ-point phonons, permittivity and Born charges with their ground state (3 atoms, 7×7×7 k-mesh, 13×13×13 k-mesh for the density and further k-points of its own for the field's response): 19 s on 4 vCPUs (AMD EPYC 9R45).", "r²SCAN DFPT Raman tensors and χ⁽²⁾ with their ground state (3 atoms, 5×5×5 k-mesh, 12×12×12 k-mesh for the density and further k-points of its own for the field's response): 36 s on 16 vCPUs (Intel Xeon).", "Together these used 11 vCPU-minutes."]}}